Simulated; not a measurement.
{"formula": "LaCuSnS3", "space_group": "Cmcm", "property": "refractive index and optical absorption", "method": {"name": "r²SCAN by independent particles, moved to HSE06's gap, without excitons, local fields, phonons or spin–orbit coupling", "program": "dft", "known_error": "In our tests on 54 crystals with direct gaps over 1.2 eV, it missed the refractive index measured below the gap by 3% on average, while Abbe numbers were about a quarter too high, and absorption near the edge was often only half the measured."}, "notes": ["r²SCAN misplaces the f levels of La, so the transitions from or to them are unreliable.", "The onsets share the error of HSE06's gap. In our tests on 80 compounds of Cu or Ag, HSE06 missed the measured gap by 0.35 eV on average, and was usually too narrow.", "The remaining notes are on the crystal's structure and ground state.", "r²SCAN puts Cu's and Ag's filled d levels too high, so such a compound's gap is typically 0.6 to 1.1 eV too narrow, and can close."], "values": {"refractive_index_at_long_wavelengths": 2.94, "electronic_permittivity": 8.63, "refractive_index_at_589_nm": 3.36, "refractive_index_at_589_nm_by_polarisation": {"along a": 3.56, "along b": 3.35, "along c": 3.15}, "birefringence_at_long_wavelengths": 0.262, "birefringence_at_589_nm": 0.406, "abbe_number": null, "onset_of_direct_absorption_at_1_per_μm_eV": 2.26, "onset_above_band_gap_eV": 0.3, "onset_of_direct_absorption_at_10_per_μm_eV": 2.89, "direct_absorption_at_589_nm_per_μm": 0, "efficiency_of_an_ideal_solar_cell_0.5_μm_thick_by_direct_absorption_percent": 14.9}, "structure": {"cell": {"a": 3.992, "b": 12.799, "c": 10.909}, "sites": [["La", "4a", 0, 0, 0], ["Cu", "4c", 0, 0.4721, 0.25], ["Sn", "4c", 0, 0.7604, 0.25], ["S", "4c", 0, 0.0769, 0.25], ["S", "8f", 0, 0.3564, 0.0862]], "relaxed_in": "r²SCAN", "starting_structure": "a calculated one from the Open Quantum Materials Database"}, "ground_state": {"method": "r²SCAN", "program": "dft", "energy_above_hull_meV_per_atom": 112, "magnetic_order": "none"}, "notes_on_the_results": {"notes": ["Every transition is moved up by 0.46 eV, which makes the least direct gap 2.17 eV, as in HSE06. The band gap in HSE06 is 1.96 eV, and without phonons nothing is absorbed between the two.", "The transition across r²SCAN's least direct gap, at Γ, is weak: its Kane energy 2|p|²/m is 0.22 eV, as a mean over polarisations (0.00 along a, 0.67 along b and 0.00 along c). The first transition at that point whose mean Kane energy is 1 eV or more lies 0.79 eV higher.", "Some polarisation reaches 1 per μm at 2.18 eV, and at 2.43 eV all of them do, a spread of 0.26 eV. By axis, it is first reached at 2.28 eV along a, 2.18 eV along b and 2.43 eV along c.", "Up to 9 eV, the mean ε₂, smoothed by 0.1 eV, has a peak of 15 at 3.6 eV.", "The mean index rises by 0.4265 from 656 to 486 nm, for an Abbe number of 5.5, which doesn't count, since the crystal absorbs at or near those wavelengths.", "Sunlight (AM1.5G) offers 15.4 mA/cm² above the band gap of 1.96 eV, of which a film 500 nm thick on a mirror, with no reflection at its front, absorbs 9.8 by direct transitions. With only the radiative loss of a perfect absorber with that gap, a film's efficiency would be 14.9%."]}, "run_times": {"this_property": ["HSE06 single point with band energies (12 atoms, 81 k-points, bands at 8 k-points): 36 s on 16 vCPUs (Intel Xeon).", "r²SCAN single point with independent-particle optics (12 atoms, 80 k-points, 40-point k-mesh for the optics, 138 bands, k·p interpolation between the k-points): 1.9 min on 4 vCPUs (Intel Xeon).", "r²SCAN single point with independent-particle optics (12 atoms, 80 k-points, 1 k-point for the optics, 45 empty bands): 40 s on 4 vCPUs (Intel Xeon).", "Together these used 20 vCPU-minutes."]}}